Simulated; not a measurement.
{"property": "migration barrier of a dopant or an impurity", "host": "YF3", "host_structure": "orthorhombic", "guest": "Mo", "defect": "interstitial Mo", "charge": 2, "unpaired_electrons": 2, "choice_of_charge": "A rough first look in r²SCAN tried the charges +6, +5, +4, +3 and +2. This one was taken as the lowest of those over part of the gap. It needn't be the stable one at a given Fermi level.", "definition": "The highest point of the lowest path that was found on which the guest can travel without end in at least one direction, counted from the defect's lowest form (a form is a relaxed local minimum), at a fixed charge and spin. As for diffusion in equilibrium, the path needn't pass through that form, though a guest that starts there has to get out of it first. The guest may take a host atom's site while that atom stays beside it (within 3.3 Å for the lowest form, unless the path has a lower one, and about 4.6 Å on the way, or 0.3 Å more in the larger cell). It leaves out the energy to form the defect, and any trapping at others.", "method": "Plane-wave PAW DFT in our DFT code, on the host's r²SCAN lattice, with the supercell fixed and all atoms free. Forms were relaxed from many starts and joined by climbing-image elastic bands, in r²SCAN at 420 eV, in 64 sites with one mean-value k-point. The search then went on from its low forms and hops in 256 sites with the Γ point. In all it took 147 relaxations and 117 bands in r²SCAN. r²SCAN's barrier is from single points on the deciding structures, at 520 eV with one mean-value k-point. HSE06's adds to each of those the change from r²SCAN to HSE06 in the 64-site cell, where both relaxed the forms and the bands. HSE06 had no search of its own. The number of unpaired electrons was held, and a path on which it changes could be lower. A charged cell has a uniform background, and no correction, which would nearly cancel in a barrier. There is no zero-point, thermal, spin–orbit or added dispersion term.", "known_errors": "Against measured barriers of interstitials, r²SCAN missed 13 in covalent semiconductors, mostly silicon, by 0.11 eV on average (at worst 0.75 too low); 5 of H, Li and He in TiO₂, SnO₂ and In₂O₃ by 0.42 eV on average (at worst 1.15 too low); and 10 loosely measured ones, most in nitrides, by 0.43 eV on average (at worst 1.15 too low). HSE06 did about as well. None was of a halogen or in HfO₂, ZrO₂ or Al₂O₃, and a measured barrier can include trapping or be along a harder direction. The search can miss a lower form or path. A second one, with other random starts and twice the effort, moved 3 of 97 barriers by over 0.1 eV. VASP, on the same structures, came within 0.02 eV of 18 r²SCAN barriers of closed-shell defects in hosts with a gap, on average, and 0.11 at worst.", "migration_barrier_eV": {"r2SCAN": 1.9, "HSE06": 1.86}, "r2SCAN_barrier_is_for_travel": "along [0 1 0]", "directions": {"about": "These are r²SCAN's as relaxed, and those by extent count from form A. Directions and planes are in the conventional cell, and stand for their equivalents, which together may span more dimensions than one path does. All but the lowest had a lighter search, and so are upper bounds.", "r2SCAN_barriers_by_extent_of_travel_eV": {"along [0 1 0]": 1.9, "in all three dimensions": 2.32}}, "path": {"about": "Structures and energies here are r²SCAN's as relaxed, before the final single points, and energies count from form A. A letter stands for all of a form's copies by symmetry, and a hop may be taken either way. Up to five of the lowest forms are listed, with those on the path. Other atoms than those named may lie well off their sites.", "forms": {"A": {"r2SCAN_energy_eV": 0.0, "is": "Mo between the sites. Nearest to the guest are 6 F at 2.03 to 2.12 Å."}, "B": {"r2SCAN_energy_eV": 1.16, "is": "Mo between the sites. Nearest to the guest are 6 F at 2.01 to 2.19 Å."}, "C": {"r2SCAN_energy_eV": 1.27, "is": "Mo between the sites. Nearest to the guest are 6 F at 2.00 to 2.20 Å."}, "D": {"r2SCAN_energy_eV": 1.59, "is": "Mo 0.7 Å from a site of Y, with a displaced Y atom 2.8 Å from it. Nearest to the guest are 6 F at 2.03 to 2.27 Å."}, "E": {"r2SCAN_energy_eV": 1.62, "is": "Mo between the sites. Nearest to the guest are 6 F at 1.95 to 2.12 Å."}, "F": {"r2SCAN_energy_eV": 1.64, "is": "Mo between the sites. Nearest to the guest are 6 F at 1.96 to 2.13 Å."}}, "hops": [{"hop": 1, "between": ["A", "C"], "largest_moves": "Mo by 1.5 Å", "r2SCAN_energies_along_it_eV": [0.0, 0.44, 1.55, 1.81, 1.47, 1.27]}, {"hop": 2, "between": ["C", "F"], "largest_moves": "Mo by 0.7 Å", "r2SCAN_energies_along_it_eV": [1.27, 1.36, 1.67, 1.9, 1.64], "is_the_highest": true, "its_moments_or_occupations_change_on_the_way": true}], "a_sequence_of_hops_that_repeats": [1, 2, 2, 1], "at_the_highest_saddle": "Nearest to the guest are 5 F at 1.95 to 2.10 Å."}, "r2SCAN_as_relaxed_by_sites_in_the_supercell_eV": {"64": 2.05, "256": 1.9, "64, for the larger cell's form and saddle": 2.05}, "structures": {"about": "The cells are the host's r²SCAN ones. The atoms are those within 4.5 Å of the guest, in Å from it, as r²SCAN relaxed them. The saddle needn't lie beside the lowest form.", "space_group": "Pnma (62)", "conventional_cell_ang": [[6.374, 0.0, 0.0], [0.0, 6.862, 0.0], [0.0, 0.0, 4.377]], "supercell_ang": [[12.748, 0.0, -8.754], [-12.748, 0.0, -8.754], [0.0, 13.723, 8.754]], "lowest_form": ["Mo 0.00 0.00 0.00", "F -0.39 -1.88 -0.68", "F 0.39 1.88 0.68", "F 1.12 0.38 -1.71", "F -1.12 -0.38 1.71", "F -2.03 0.30 -0.52", "F 2.03 -0.30 0.52", "F -1.01 -0.44 -2.79", "F 1.01 0.44 2.79", "Y -0.96 1.78 -2.24", "Y 0.96 -1.78 2.24", "Y -2.51 -1.90 0.36", "Y 2.51 1.90 -0.36", "Y 0.84 -1.84 -2.70", "Y -0.83 1.84 2.70", "F 0.96 2.93 -1.65", "F -0.95 -2.93 1.65", "F -2.06 2.89 -0.55", "F 2.06 -2.89 0.55", "F -2.97 1.72 1.82", "F 2.97 -1.72 -1.82", "F -3.34 -1.74 -1.75", "F 3.34 1.74 1.76", "F -4.22 -0.45 0.55", "F 4.22 0.45 -0.55", "F -1.09 -3.06 -2.81", "F 1.10 3.06 2.81", "F 1.05 -3.86 -1.70", "F -1.05 3.86 1.70", "F -3.13 1.67 -2.55", "F 3.14 -1.67 2.55", "Y -4.02 1.72 -0.23", "Y 4.02 -1.72 0.23", "F 0.19 1.71 -4.09", "F -0.19 -1.71 4.09", "F 2.14 -0.44 -3.91", "F -2.14 0.44 3.91"], "highest_saddle": ["Mo 0.00 0.00 0.00", "F 1.86 -0.40 -0.43", "F -1.23 1.19 1.08", "F -1.78 -0.20 -1.02", "F -0.91 -1.53 1.08", "F 0.16 1.78 -1.09", "F 0.15 -2.20 -1.21", "Y 0.45 -0.43 -2.68", "Y 0.16 -0.28 2.88", "F 2.01 0.98 2.04", "Y -3.10 -0.23 0.80", "F 2.04 -1.49 2.09", "F 0.91 3.19 0.83", "F 2.17 1.04 -2.47", "Y -1.30 3.32 0.15", "F -2.08 -0.27 2.99", "Y 3.60 -0.26 0.84", "F -1.07 0.99 -3.41", "F 0.03 1.95 3.16", "F -3.19 1.93 -0.09", "F 3.25 1.88 -0.09", "F 2.31 -1.63 -2.50", "F 0.97 -3.66 0.79", "F -3.07 -2.36 -0.06", "Y -1.23 -3.72 0.15", "F -1.19 -1.57 -3.46", "F 0.06 -2.47 3.19", "Y 2.00 3.18 -1.51", "F 3.31 -2.42 -0.06", "F -2.16 3.17 -2.12", "Y 2.01 -3.68 -1.48"]}, "warnings_in_any_run_including_those_set_aside": {"cutoff_below_recommended": "The cutoff of 420 eV is below the recommended 500 eV.", "changed_orbitals": "An atom's p, d or f electrons moved to other orbitals or atoms between two SCF runs.", "changed_spin": "The magnetic moment of an atom or the cell changed by 0.3 Bohr magnetons between two SCF runs.", "neb_electronic_states": "The barrier may be based on energies from two different electronic states.", "barrier_in_doubt": "The path is highest at an end point, so it has no barrier, to the accuracy of force_tolerance.", "neb_end_point": "The first end point is at least 0.188 eV higher than another geometry on the same side of the energy maximum, so the barrier from this end point is underestimated."}, "run_times": ["a first look at one charge, with several r²SCAN relaxations side by side, in our DFT code (65 atoms): 291 s on 16 vCPUs (AMD EPYC).", "a stretch of the search, which is many r²SCAN relaxations and elastic bands, in our DFT code, 6 runs (65 to 257 atoms): 547 to 6,953 s each on 16 vCPUs (AMD EPYC).", "r²SCAN single point, in our DFT code, 4 runs (65 atoms): 10 to 13 s each on 16 vCPUs (AMD EPYC).", "r²SCAN single point, at the higher cutoff and on the finer mesh, in our DFT code, 6 runs (257 atoms): 163 to 292 s each on 16 vCPUs (AMD EPYC).", "relaxations in r²SCAN and then in HSE06, in our DFT code (65 atoms): 136 s on 16 vCPUs (AMD EPYC).", "elastic bands in r²SCAN and then in HSE06, with their ends' relaxations, in our DFT code, 5 runs (65 atoms): 549 to 945 s each on 16 vCPUs (AMD EPYC).", "HSE06 single point, in our DFT code (65 atoms): 79 s on 16 vCPUs (AMD EPYC)."]}